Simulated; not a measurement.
{"formula": "BaSr3O4", "space_group": "Cmmm", "property": "Seebeck coefficient against doping and temperature", "of": {"carriers": "electrons"}, "method": {"name": "Boltzmann equation at a constant relaxation time, on r²SCAN's bands with spin–orbit coupling", "program": "The DFT code and BoltzTraP2 26.3.1"}, "notes": ["BoltzTraP2 interpolated the bands from 274 k-points that symmetry leaves distinct, and misses further points near the edges by about 1 meV.", "Each mass is that of one parabolic band with as many electrons and the same conductivity or Seebeck coefficient.", "The values without an axis are for grains of all orientations side by side.", "While one sign of carrier conducts, the coefficient depends on how the relaxation time changes with energy, and not on its length. The second set of values has scattering in proportion to the density of states, which in doped crystals missed measurements by more, nearly always falling short, and sometimes had the wrong sign.", "Doping only moves the Fermi level in the static crystal's bands, which is crude at 10²¹ per cm³. Phonon drag and polarons are left out, and whether the crystal can be so doped or so heated isn't calculated.", "The remaining notes are on the crystal's structure and ground state.", "The gap in r²SCAN is typically 20 to 30% too narrow, by our tests."], "caution": "Some of these results are doubtful; see the notes after them.", "values": {"net_doping_per_cm3": [1e+18, 1e+19, 1e+20, 1e+21], "seebeck_coefficient_microvolt_per_K": {"300 K": [-476, -285, -131, -37], "600 K": [-593, -397, -212, -72], "900 K": [-655, -457, -265, -104]}, "seebeck_coefficient_with_scattering_by_density_of_states_microvolt_per_K": {"300 K": [-382, -198, -76, -22], "600 K": [-508, -314, -148, -46], "900 K": [-581, -384, -202, -70]}, "seebeck_coefficient_by_axis_microvolt_per_K": {"a": {"300 K": [-483, -292, -133, -37], "600 K": [-597, -400, -214, -73], "900 K": [-657, -459, -267, -104]}, "b": {"300 K": [-464, -274, -126, -37], "600 K": [-586, -390, -209, -72], "900 K": [-651, -453, -262, -103]}, "c": {"300 K": [-483, -292, -133, -37], "600 K": [-597, -400, -214, -73], "900 K": [-657, -459, -267, -104]}}, "conductivity_over_relaxation_time_1e18_per_ohm_m_s": {"300 K": [0.05, 0.5, 5.0, 49], "600 K": [0.05, 0.5, 5.0, 49], "900 K": [0.05, 0.5, 4.9, 49]}, "conductivity_over_relaxation_time_by_axis_1e18_per_ohm_m_s": {"a": {"300 K": [0.045, 0.46, 4.7, 48], "600 K": [0.047, 0.47, 4.7, 47], "900 K": [0.047, 0.47, 4.7, 47]}, "b": {"300 K": [0.058, 0.57, 5.3, 50], "600 K": [0.053, 0.53, 5.2, 50], "900 K": [0.052, 0.52, 5.1, 49]}, "c": {"300 K": [0.048, 0.48, 4.9, 50], "600 K": [0.049, 0.49, 5.0, 50], "900 K": [0.05, 0.5, 5.0, 49]}}, "fermi_level_above_the_conduction_band_bottom_eV": {"300 K": [-0.07, 0.0, 0.09, 0.33], "600 K": [-0.21, -0.08, 0.06, 0.33], "900 K": [-0.37, -0.19, 0.01, 0.31]}, "conductivity_mass_in_electron_masses": {"300 K": [0.56, 0.56, 0.57, 0.57], "600 K": [0.57, 0.57, 0.57, 0.58], "900 K": [0.57, 0.57, 0.57, 0.58]}, "seebeck_mass_in_electron_masses": {"300 K": [0.87, 0.91, 1.1, 1.2], "600 K": [1.1, 1.1, 1.1, 1.2], "900 K": [1.2, 1.2, 1.2, 1.3]}, "highest_power_factor_over_relaxation_time_1e10_W_per_m_K2_s": {"300 K": 9.1, "600 K": 28, "900 K": 53}, "doping_at_that_power_factor_per_cm3": {"300 K": 2e+20, "600 K": 4e+20, "900 K": 7e+20}, "seebeck_coefficient_at_that_power_factor_microvolt_per_K": {"300 K": -94, "600 K": -118, "900 K": -124}, "with_a_coefficient_of_at_least_100_microvolt_per_K": {"highest_power_factor_over_relaxation_time_1e10_W_per_m_K2_s": {"300 K": 9.1}, "doping_at_that_power_factor_per_cm3": {"300 K": 2e+20}, "seebeck_coefficient_at_that_power_factor_microvolt_per_K": {"300 K": -101}}, "gap_of_these_bands_eV": 3.12}, "structure": {"cell": {"a": 7.45, "b": 10.521, "c": 3.715}, "sites": [["Ba", "2a", 0, 0, 0], ["Sr", "2b", 0.5, 0, 0], ["Sr", "4f", 0.25, 0.25, 0.5], ["O", "4h", 0.261, 0, 0.5], ["O", "4i", 0, 0.255, 0]], "relaxed_in": "r²SCAN", "starting_structure": "a calculated one from the Alexandria database"}, "ground_state": {"method": "r²SCAN", "program": "dft", "energy_above_hull_meV_per_atom": 26, "magnetic_order": "none"}, "notes_on_the_results": {"notes": ["The bands have a gap of 3.12 eV, against a gap of 3.17 eV without spin–orbit coupling.", "Within 0.3 eV of their bottom, the conduction bands have minima at the zone-boundary point k = (0, 1, 0.5) (one valley), at Γ (one valley, 0.04 eV higher) and at the zone-boundary point k = (0, 1, 0.5) (one valley, 0.10 eV higher). Here k is in the reciprocal axes of the conventional cell. Valleys with a barrier of under 15 meV between them count as one.", "The highest power factor is sought among the dopings of 10¹⁷ to 10²¹ per cm³ that give the coefficient the carriers' own sign, and leave the Fermi level within 0.5 eV of the gap. At 300 K its coefficient is under 100 μV/K in size, so the carriers' own conduction of heat would leave a poor thermoelectric.", "The remaining notes are on the crystal's structure and ground state.", "Learned potentials relaxed some other structures of this formula and put them higher, and DFT didn't calculate them, so one may still be lower."], "on_the_method": {"known_error": "In our only tests with gaps over 1 eV in r²SCAN, on three oxides and TiCoSb, whose gaps reach 2.2 eV, it fell short of all 14 measured coefficients, typically by a third."}}, "run_times": {"this_property": ["r²SCAN+SOC single point with band energies, 3 runs (8 atoms, 54 k-points): from 10 s (bands at 54 k-points) to 26 s (bands at 172 k-points) on 16 vCPUs (AMD EPYC), summing to 48 s.", "BoltzTraP2, band interpolation and Boltzmann transport (8 atoms, 12 bands, 274 irreducible k-points): 7 s on 4 vCPUs (Intel Xeon).", "BoltzTraP2, band interpolation and search for valleys (8 atoms, 12 bands, 274 irreducible k-points): 3 s on 4 vCPUs (Intel Xeon).", "Together these used 13 vCPU-minutes."]}}